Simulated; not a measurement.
{"formula": "BaCuSi2O6", "space_group": "I4/mmm", "property": "band gap", "method": {"name": "HSE06, without phonons or spin–orbit coupling", "program": "dft", "known_error": "In our tests on nine magnetic oxides of copper, HSE06's gap was always wider than the measured one, by 1.4 eV on average."}, "notes": ["HSE06's band edges were sought on its k-mesh, at points where the ground state's bands lie at or near their edges, and where its own levels pointed to a narrower gap. So a place that symmetry doesn't fix is usually taken from those bands, and is only rough.", "Excitations within a partly filled d shell can absorb light far below this gap.", "Coordinates of k are in the reciprocal axes of the conventional cell.", "The remaining notes are on the crystal's structure and ground state.", "r²SCAN can choose the wrong magnetic order, or give one to a crystal that really has none."], "caution": "The crystal's structure or ground state is in some doubt; see the notes after the results.", "values": {"band_gap_eV": 4.3, "gap_type": "indirect", "valence_top_at": "near k = (0.47, 0, 0)", "conduction_bottom_at": "zone-boundary point k = (0, 0, 1)", "least_direct_gap_eV": 4.34, "least_direct_gap_at": "near k = (0.47, 0, 0)", "sizes_of_the_largest_moments_within_atomic_spheres_μB": {"Cu": 0.74}}, "structure": {"cell": {"a": 7.117, "c": 10.969}, "sites": [["Ba", "4d", 0, 0.5, 0.25], ["Cu", "4e", 0, 0, 0.3762], ["Si", "8h", 0.2264, 0.2264, 0], ["O", "8i", 0.265, 0, 0], ["O", "16m", 0.1915, 0.1915, 0.3743]], "relaxed_in": "r²SCAN", "starting_structure": "a calculated one from the Materials Project"}, "ground_state": {"method": "r²SCAN", "program": "dft", "energy_above_hull_meV_per_atom": 7, "band_gap_eV": 1.95, "magnetic_order": "antiferromagnetic"}, "notes_on_the_results": {"notes": ["The remaining notes are on the crystal's structure and ground state.", "The crystal lies 7 meV per atom above another structure of this formula, a measured one (COD 2102629) in space group I4_1/acd."]}, "run_times": {"this_property": ["HSE06 single point with band energies (20 atoms, 3×3×3 k-mesh, bands at 3 k-points, spin-polarised): 2.1 min on 16 vCPUs (AMD EPYC)."]}}